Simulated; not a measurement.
{"formula": "Ni3Te2", "space_group": "P2_1/m", "property": "electric field gradients and quadrupole couplings", "method": {"name": "r²SCAN", "program": "our DFT code", "known_error": "In our tests on 74 crystals, 83 quadrupole couplings of various elements lay typically 10% from the measured ones, and within 25% four times in five, though small ones can be far off."}, "notes": ["The gradients are for atoms at rest. Vzz is the tensor's principal value of largest size. A coupling is the size of eQVzz/h, for the isotope's tabulated quadrupole moment Q (Stone, IAEA, INDC(NDS)-0833, 2021). A site's number counts its element's sites in the structure's order.", "Spin–orbit coupling is left out, which can move the gradients at and beside Te. In our tests it moved some heavy elements' by next to nothing, and Bi's in Bi₂Se₃ by over half.", "The remaining notes are on the crystal's structure and ground state.", "A real form can lie above another if it is made at high pressure or temperature. DFT can also misrank two forms, as r²SCAN puts rutile above anatase, and hcp Co above bcc."], "caution": "Some of these results are doubtful; see the notes after them.", "structure": {"cell": {"a": 6.075, "b": 3.787, "c": 7.534, "beta": 91.09}, "sites": [["Ni", "2e", 0.0096, 0.25, 0.3723], ["Ni", "2e", 0.2891, 0.25, 0.6338], ["Ni", "2e", 0.9915, 0.25, 0.8743], ["Te", "2e", 0.714, 0.25, 0.6169], ["Te", "2e", 0.7265, 0.25, 0.1221]], "relaxed_in": "r²SCAN", "starting_structure": "a measured one from the Crystallography Open Database"}, "values": {"sites": {"Ni1": {"Vzz_1e21_V_per_m2": 2.98, "asymmetry": 0.46, "Vzz_axis": "along a", "isotope": "61Ni", "quadrupole_coupling_size_MHz": 11.7, "highest_NQR_line_MHz": 6.04}, "Ni2": {"Vzz_1e21_V_per_m2": -3.15, "asymmetry": 0.1, "Vzz_axis": "along a (towards a neighbouring Te)", "isotope": "61Ni", "quadrupole_coupling_size_MHz": 12.3, "highest_NQR_line_MHz": 6.18}, "Ni3": {"Vzz_1e21_V_per_m2": 1.99, "asymmetry": 0.2, "Vzz_axis": "along a", "isotope": "61Ni", "quadrupole_coupling_size_MHz": 7.79, "highest_NQR_line_MHz": 3.92}, "Te1": {"Vzz_1e21_V_per_m2": -3.92, "asymmetry": 0.63}, "Te2": {"Vzz_1e21_V_per_m2": -14.2, "asymmetry": 0.22}}}, "ground_state": {"method": "r²SCAN", "program": "our DFT code", "energy_above_hull_meV_per_atom": 13, "magnetic_order": "none"}, "notes_on_the_results": {"notes": ["By Löwdin's projections, Ni1's d orbitals hold 8.99 electrons, and dxy + dx²−y² − (dxz + dyz)/2 − dz² is +0.08, with z along the axis of Vzz; Ni2's d orbitals hold 8.96 electrons, and dxy + dx²−y² − (dxz + dyz)/2 − dz² is −0.09, with z along the axis of Vzz; Ni3's d orbitals hold 8.97 electrons, and dxy + dx²−y² − (dxz + dyz)/2 − dz² is +0.03, with z along the axis of Vzz. These counts move charge from anions to cations, so they compare only between sites with like neighbours, and to about 0.03 electron. A positive imbalance makes Vzz more positive, but uneven p orbitals, which aren't counted, often outweigh it.", "The gradient at Ni1, Ni2 and Ni3 is less sure than the known error says. In our repeats of gradients over 0.3 × 10²¹ V/m² that passed our other checks, our DFT code's and VASP's sizes differed by over a quarter at 17 of 48 sites of Ni and 12 of 44 of Ir, against 4% of all others.", "At Te1 and Te2, a coarser mesh of k-points may change the gradient by up to a quarter, or by 0.04 × 10²¹ V/m² where it is small.", "The remaining notes are on the crystal's structure and ground state.", "The crystal lies 13 meV per atom above another structure of this formula, one built by analogy with a form of Ni₃Se₂, in space group R32."]}, "run_times": {"this_property": ["Our DFT code, r²SCAN single point with electric field gradients, 2 runs (10 atoms): 28 s (1,080 k-points) and 29 s (2,240 k-points) on 16 vCPUs (AMD EPYC).", "Our DFT code, r²SCAN single point (10 atoms, 512 k-points): 21 s on 16 vCPUs (AMD EPYC).", "Together these used 21 vCPU-minutes."]}}